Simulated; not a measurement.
{"formula": "Mn3Sb2O4Br4", "space_group": "Cmce", "property": "Bader charges", "method": {"name": "r²SCAN+U+rVV10 (U = 1.7 eV on Mn), with Bader's analysis of the density", "program": "our DFT code", "known_error": "In our tests on over 100 crystals, our DFT code's and VASP's mean charges of an element differed by 0.01 e in the median, and by about 0.3 e at most, in perchlorates, where our DFT code's match a calculation with all the electrons."}, "notes": ["A Bader charge is not an oxidation state: in a salt it's usually smaller, and in an alloy it also counts how the atoms share the space.", "Our own script averages the atoms' charges, and gives any maximum of the density on a bond between two like atoms of a non-metal or metalloid to those atoms.", "The values leave out spin–orbit coupling.", "The remaining notes are on the crystal's structure and ground state.", "In our tests on oxides, the gap in r²SCAN with a U missed measured ones by 0.5 eV on average, and was about as often too wide as too narrow.", "r²SCAN+U+rVV10 can choose the wrong magnetic order, or give one to a crystal that really has none."], "structure": {"cell": {"a": 6.467, "b": 12.47, "c": 14.632}, "sites": [["Mn", "4a", 0, 0, 0], ["Mn", "8e", 0.25, 0.0121, 0.25], ["Sb", "8f", 0, 0.1124, 0.4473], ["O", "8d", 0.308, 0, 0], ["O", "8f", 0, 0.0457, 0.3275], ["Br", "8f", 0, 0.1279, 0.838], ["Br", "8f", 0, 0.1656, 0.1217]], "relaxed_in": "r²SCAN+U+rVV10 (U = 1.7 eV on Mn)", "starting_structure": "a guess, made by putting other elements into another crystal's structure, and relaxing or resizing it with learned potentials"}, "values": {"mean_charges_e": {"Mn": 1.45, "Sb": 1.92, "O": -1.34, "Br": -0.71}, "mean_basin_volumes_Å3": {"Mn": 12.4, "Sb": 23.2, "O": 15.1, "Br": 37.8}}, "ground_state": {"method": "r²SCAN+U+rVV10", "program": "our DFT code", "energy_above_hull_meV_per_atom": 23, "magnetic_order": "antiferromagnetic"}, "run_times": {"this_property": ["Our DFT code, r²SCAN+U+rVV10 single point with Bader charges (26 atoms, 80 k-points, spin-polarised): 2.2 min on 16 vCPUs (Intel Xeon)."]}}